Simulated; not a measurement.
{"formula": "CsPbNbS4", "space_group": "P2_1/m", "property": "spin–orbit splittings at the band edges", "method": {"name": "r²SCAN with spin–orbit coupling", "program": "dft", "known_error": "In our tests on 11 semiconductors with no atom heavier than tellurium, r²SCAN's split-off energies were typically 5% under the measured ones (in Carrier and Wei, arXiv:cond-mat/0403409), while its gaps are usually too narrow, and its spin splittings have had only one test against measurement (Sakano et al., arXiv:1205.3005)."}, "notes": ["The bands, and so the gap, were made self-consistent with spin–orbit coupling, with no atom moved.", "The crystal has an inversion, which with time reversal keeps every level twofold, so no band's spins are split.", "Coordinates of k are in the reciprocal axes of the conventional cell.", "The remaining notes are on the crystal's structure and ground state.", "The gap in r²SCAN+rVV10 is typically 20 to 30% too narrow, by our tests.", "With spin–orbit coupling a gap in r²SCAN+rVV10 is usually too narrow, so it needn't be nearer the real one than the gap without."], "values": {"r²SCAN_gap_without_the_coupling_eV": 2.46, "r²SCAN_gap_with_the_coupling_eV": 2.3, "valence_top_at": "near k = (0.5, 0.4, 0)", "conduction_bottom_at": "zone-boundary point k = (0.5, 0, −0.5)", "valence_spin_splitting_meV": 0, "valence_spin_splitting_coefficient_α_eV_Å": 0, "conduction_spin_splitting_meV": 0, "conduction_spin_splitting_coefficient_α_eV_Å": 0}, "structure": {"cell": {"a": 6.942, "b": 7.022, "c": 9.318, "beta": 107.85}, "sites": [["Cs", "2e", 0.2288, 0.25, 0.4377], ["Pb", "2e", 0.2619, 0.25, 0.9511], ["Nb", "2e", 0.7119, 0.25, 0.8267], ["S", "2e", 0.9045, 0.25, 0.6683], ["S", "2e", 0.9177, 0.25, 0.0682], ["S", "4f", 0.5007, 0.0053, 0.2109]], "relaxed_in": "r²SCAN+rVV10", "starting_structure": "a calculated one from the Alexandria database"}, "ground_state": {"method": "r²SCAN+rVV10", "program": "dft", "energy_above_hull_meV_per_atom": 25, "magnetic_order": "none"}, "notes_on_the_results": {"notes": ["Without the coupling, the conduction edge at the zone-boundary point k = (0.5, 0, −0.5) has three levels within 247 meV. With it, the second pair of levels there lies 114 meV higher than the first, and the third 380 meV higher. The closest fit to one threefold level has a split-off energy of 269 meV, with the reverse of the coupling's sign in p orbitals. That doesn't count as a value, since without the coupling another level lies 489 meV higher, and the coupling here may be strong enough to mingle the two.", "Without the coupling, the valence edge isn't a threefold level that lies clear of the other bands, so it gets no split-off energy."]}, "run_times": {"this_property": ["r²SCAN single point, 2 runs (14 atoms): 7 s (24 k-points) and 14 s (90 k-points) on 4 vCPUs (AMD EPYC).", "r²SCAN single point with band energies, 3 runs (14 atoms, 24 k-points): from 12 s (bands at 49 k-points) to 14 s (bands at 77 k-points) on 16 vCPUs (Intel Xeon), summing to 40 s.", "r²SCAN+SOC single point with band energies (14 atoms, 24 k-points, with a search for the band edges over many further k-points): 21 s on 16 vCPUs (Intel Xeon).", "Together these used 18 vCPU-minutes."]}}